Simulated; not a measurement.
{"film": "amorphous HfSiO₄", "guest": "Rh", "charge": "+1", "method": "Plane-wave PAW DFT in our DFT code, at Γ, in fixed periodic cells with one added atom of the guest. Many starts were proposed by a learned potential, and r²SCAN found every structure here, with a cutoff of 330 eV, coarse grids and a held total spin. Energies are single points at those structures, with a free spin and the program's search for lower electronic states, in r²SCAN, r²SCAN+rVV10 and PBEsol at 570 eV, and in HSE06 and DD-PBE0 at 510 eV. (The cutoffs are smooth, and the program's warnings quote their upper ends, 10% higher.) Another method may prefer another site, spin or path than r²SCAN's. DD-PBE0 is PBE0 with 1/ε∞ of exact exchange, here 0.33. A full shell with a wide gap was tested for a magnetic state only in r²SCAN. There is no spin–orbit coupling, and no thermal or zero-point term. A cell's highest filled and lowest empty Kohn–Sham levels are given where they lie at the guest, shifted for its images, which can put them outside the gap.", "cells": "The film is modelled by 6 periodic cells, with no surface, which were chosen from 8 for a low energy, a wide gap and few dangling bonds. First the learned potential PET-MAD-S 1.6 quenched them from the melt at a median rate of about 70 K/ps, with springs to keep hot anions from pairing. r²SCAN, in an earlier build of our DFT code, then aged each by keeping whichever of over 100 local disturbances lowered it, and r²SCAN+rVV10 relaxed it to zero stress. This record uses 3 of them.", "check_against_measurements": "This film and charge haven't been checked. In the method's main check, which it missed, singly charged ions' barriers in SiO₂ and As₂Se₃ were about a quarter too low. Six looser comparisons were from 56% too low to 31% too high, and four disputed or doubtful measurements were missed by factors of 2 to 9.", "known_errors": "Cells' barriers scatter by a median 21% of their mean. A missed chain leaves a barrier too high, and a missed site too low. Searched twice as hard from another seed, 11 barriers under 2.8 eV moved by a mean of 7% (37% at worst). Higher ones are usually too high: 11 moved by a mean of 12% (39% at worst), mostly downwards. The RPA, at r²SCAN's structures, differed from 113 full shells' barriers by a mean of 4%, and VASP's r²SCAN from 14 barriers by 1%. In cells four times as large, 9 barriers at charge +1 moved by a mean of 1.4%, and 3 other saddles weren't found again. Real films have rarer and deeper traps, and other defects, than a few small cells do.", "film_alone": {"atoms_in_a_cell": {"Hf": 18, "O": 72, "Si": 18}, "density_g_per_cm3": 5.52, "r²SCAN_permittivity_at_Γ_as_a_median_of_three_cells": {"static": 8.7, "optical": 3.03}, "gap_at_Γ_eV": {"r²SCAN": 4.81, "r²SCAN+rVV10": 4.77, "PBEsol": 4.25, "HSE06": 5.96, "DD-PBE0": 7.52}}, "definitions": "A cell's barrier is the highest top on the lowest chain of hops found that takes the guest from its lowest site to a site at least 10 Å away, and counts from the lowest site. The search, in r²SCAN, pulled the guest from the low sites in many directions, ran elastic bands between some of them, converged the saddles that mattered, and relaxed to both sides of each. The other methods were run only at the first site and r²SCAN's one or two highest tops, so they can miss their own highest. It's that atom's own barrier, with no field and no other defect. The charge is the whole cell's, and the barrier has no correction for its images. The film's strain energy is that of its atoms as they stand, with the guest taken away, over the untouched film. Its lasting change compares the last site with the first, each emptied and relaxed. Two of the film's atoms count as bonded up to 0.33 Å over their covalent radii's sum, unless both are Si, Ge, B or P and they share two or more N, O or C neighbours. A bond is listed as broken or made only if their distance also changes by over 0.5 Å, and a metal's contacts with metals, Si or Ge aren't listed.", "this_charge's_mean_energy_over_the_stablest_at_mid-gap_eV": {"r²SCAN": 0.0, "HSE06": 0.0}, "mean_barrier_eV": {"r²SCAN": 1.16, "r²SCAN+rVV10": 1.17, "PBEsol": 1.1, "HSE06": 1.16, "DD-PBE0": 1.19}, "methods_spread_percent_of_r²SCAN's": 8, "methods_agree_on_the_cells'_order": false, "rates": {"about": "log₁₀ of the rate a second of such a move, from each method's mean barrier, with an assumed prefactor of 10¹³ a second, no field, and the film and the charge unchanged. An error of 0.2 eV is 1.5 powers of ten at 400 °C.", "100 °C": {"r²SCAN": -2.7, "r²SCAN+rVV10": -2.8, "PBEsol": -1.9, "HSE06": -2.7, "DD-PBE0": -3.1, "r²SCAN's_slowest_and_fastest_cells": [-4.8, 1.1]}, "400 °C": {"r²SCAN": 4.3, "r²SCAN+rVV10": 4.2, "PBEsol": 4.8, "HSE06": 4.3, "DD-PBE0": 4.1, "r²SCAN's_slowest_and_fastest_cells": [3.1, 6.4]}}, "by_cell": {"cell 1": {"search": "363 pulls and 15 bands met 113 sites and 23 converged saddles, in 8,536 force calls, of which the last 4,028 gained little or nothing.", "barrier_eV": {"r²SCAN": 1.28, "r²SCAN+rVV10": 1.29, "PBEsol": 1.44, "HSE06": 1.32, "DD-PBE0": 1.36}, "r²SCAN": {"lowest_site": {"film's_bonds_changed": {"broken": {"Hf–O": 2}, "made": {"Hf–O": 3}}, "neighbours_Å": "O 2.26, O 2.28, O 2.35, O 2.39", "guest's_Bader_charge_e": 0.73, "cell's_moment_μB": 2.0, "guest's_Hirshfeld_moment_μB": 1.77, "highest_filled_level": {"over_the_film's_valence_edge_eV": 2.19, "share_on_the_guest": 0.88}, "lowest_empty_level": {"over_the_film's_valence_edge_eV": 4.32, "share_on_the_guest": 0.72}, "film's_strain_energy_eV": 0.41, "atoms_within_3.6_Å_of_the_guest_xyz": "O 1.83 -1.25 -0.46; O 0.05 0.55 2.21; O -0.29 -0.38 -2.30; O 0.78 2.11 -0.80; O -2.61 0.51 -1.44; O -0.03 -2.69 1.44; Si -1.59 0.56 -2.68; O -2.90 -1.26 0.45; Si -0.94 1.88 2.43; Si 0.15 3.37 -0.01; Si 3.14 -0.46 -1.16; Si 1.35 0.06 3.10; O -0.26 3.02 1.51; Hf 1.90 -2.68 0.94; O 2.27 -1.14 2.40; O 2.65 0.70 -2.24; O -0.96 2.02 -2.77; Si -0.20 -1.86 -3.04; O -2.48 1.70 1.98"}, "highest_top": {"distance_from_the_lowest_site_Å": 6.9, "film's_bonds_changed_since_then": {"broken": {"Si–O": 1}}, "neighbours_Å": "O 2.11, O 2.26, O 2.27, O 2.45, O 2.60", "guest's_Bader_charge_e": 0.68, "cell's_moment_μB": 2.0, "guest's_Hirshfeld_moment_μB": 1.71, "highest_filled_level": {"over_the_film's_valence_edge_eV": 1.32, "share_on_the_guest": 0.85}, "lowest_empty_level": {"over_the_film's_valence_edge_eV": 3.05, "share_on_the_guest": 0.77}, "film's_strain_energy_eV": 0.82, "atoms_within_3.6_Å_of_the_guest_xyz": "O -0.01 1.67 -1.30; O 0.82 -1.94 -0.82; O 1.14 -0.35 1.93; O -1.44 -0.82 1.81; O 0.78 2.14 1.26; Si -0.03 -1.39 2.46; Si 0.40 2.83 -0.19; Hf -1.11 0.69 -2.67; Si 1.58 1.18 2.29; Si 1.38 -1.51 -2.31; O 2.34 -0.24 -2.04; Si 0.27 -3.17 0.11; O 0.02 -0.97 -3.10; O 0.40 -2.75 1.68; O -2.83 0.59 -1.64; O -1.29 -3.31 -0.29"}, "hops": [{"top_eV": 0.86, "neighbours_at_the_top_Å": "O 2.19, O 2.24, O 2.45, O 2.50, Si 2.68", "next_site_eV": 0.22, "neighbours_there_Å": "O 2.27, O 2.28, O 2.38, O 2.43, O 2.56, O 2.62", "guest_moves_Å": 2.9, "film's_largest_move_Å": 0.3, "lesser_sites_passed": 1}, {"top_eV": 0.81, "top_is": "the highest point of a pull or a band, as no saddle converged", "neighbours_at_the_top_Å": "O 2.21, O 2.27, O 2.32, O 2.61", "next_site_eV": 0.13, "neighbours_there_Å": "O 2.18, O 2.36, O 2.37, O 2.39", "guest_moves_Å": 4.2, "film's_largest_move_Å": 0.2, "lesser_sites_passed": 2}, {"top_eV": 0.81, "neighbours_at_the_top_Å": "O 2.17, O 2.24, O 2.39, O 2.41, O 2.63", "next_site_eV": 0.54, "neighbours_there_Å": "O 2.28, O 2.34, O 2.36, O 2.44", "guest_moves_Å": 3.6, "film's_largest_move_Å": 0.2, "lesser_sites_passed": 2}, {"top_eV": 1.21, "top_is": "the highest point of a pull or a band, as no saddle converged", "neighbours_at_the_top_Å": "O 2.27, O 2.46, O 2.54, O 2.58", "next_site_eV": 0.59, "neighbours_there_Å": "O 2.15, O 2.19, O 2.40, O 2.56, O 2.59", "guest_moves_Å": 6.7, "film's_largest_move_Å": 0.2, "lesser_sites_passed": 7}, {"top_eV": 1.28, "neighbours_at_the_top_Å": "O 2.11, O 2.26, O 2.27, O 2.45, O 2.60", "next_site_eV": 0.68, "neighbours_there_Å": "O 2.22, O 2.23, O 2.25, O 2.35, O 2.52", "guest_moves_Å": 2.7, "film's_largest_move_Å": 0.3, "lesser_sites_passed": 1}, {"top_eV": 1.18, "neighbours_at_the_top_Å": "O 2.25, O 2.25, O 2.27, O 2.33, Hf 2.71", "next_site_eV": 0.13, "neighbours_there_Å": "O 2.18, O 2.36, O 2.37, O 2.39", "guest_moves_Å": 3.8, "film's_largest_move_Å": 0.2, "lesser_sites_passed": 2}], "film's_bonds_changed_at_the_end": {"broken": {"Si–O": 1}}, "lasting_change_in_the_film_eV": 0.0}}, "cell 2": {"search": "365 pulls and 29 bands met 61 sites and 17 converged saddles, in 7,682 force calls, of which the last 3,893 gained little or nothing.", "barrier_eV": {"r²SCAN": 0.88, "r²SCAN+rVV10": 0.91, "PBEsol": 0.99, "HSE06": 0.8, "DD-PBE0": 0.78}, "r²SCAN": {"lowest_site": {"film's_bonds_changed": "none", "neighbours_Å": "O 2.27, O 2.28, O 2.31, O 2.39", "guest's_Bader_charge_e": 0.73, "cell's_moment_μB": 2.0, "guest's_Hirshfeld_moment_μB": 1.74, "highest_filled_level": {"over_the_film's_valence_edge_eV": 1.19, "share_on_the_guest": 0.86}, "lowest_empty_level": {"over_the_film's_valence_edge_eV": 3.46, "share_on_the_guest": 0.81}, "film's_strain_energy_eV": 0.42, "atoms_within_3.6_Å_of_the_guest_xyz": "O -0.65 0.96 -1.95; O -1.94 0.02 1.19; O 2.12 -0.70 -0.57; O 0.89 2.19 0.31; O 1.13 -0.91 2.53; Hf 2.49 1.48 -0.50; O -0.05 -2.87 -1.14; Si -1.79 0.92 2.54; Hf 2.70 -1.36 1.51; O -0.98 2.28 2.39; O -2.45 -2.42 -0.39; Hf -0.74 3.33 0.73"}, "highest_top": {"distance_from_the_lowest_site_Å": 2.3, "film's_bonds_changed_since_then": {"broken": {"Hf–O": 1}}, "neighbours_Å": "O 2.26, O 2.27, O 2.39, O 2.50, O 2.59", "guest's_Bader_charge_e": 0.74, "cell's_moment_μB": 2.0, "guest's_Hirshfeld_moment_μB": 1.77, "highest_filled_level": {"over_the_film's_valence_edge_eV": 1.54, "share_on_the_guest": 0.86}, "lowest_empty_level": {"over_the_film's_valence_edge_eV": 3.23, "share_on_the_guest": 0.83}, "film's_strain_energy_eV": 0.57, "atoms_within_3.6_Å_of_the_guest_xyz": "O 1.37 1.14 1.39; O -1.09 -1.97 -0.25; O 2.08 -1.17 -0.07; O -1.84 1.70 0.01; O -0.11 -0.94 -2.41; Si -1.47 -1.70 -1.85; Hf 2.85 0.64 0.23; O 2.24 1.35 -1.76; O -2.57 -0.55 -1.78; O -0.94 1.94 2.44; Si 0.61 1.66 2.74; Si -0.82 -3.20 0.76; Si -1.67 2.75 1.25"}, "hops": [{"top_eV": 0.34, "neighbours_at_the_top_Å": "O 2.11, O 2.27, O 2.36, O 2.41", "next_site_eV": 0.04, "neighbours_there_Å": "O 2.23, O 2.28, O 2.45, O 2.50, O 2.55", "guest_moves_Å": 3.1, "film's_largest_move_Å": 0.6, "lesser_sites_passed": 2}, {"top_eV": 0.35, "top_is": "a site with next to no barrier beside it", "neighbours_at_the_top_Å": "O 2.07, O 2.16, O 2.42", "next_site_eV": 0.04, "neighbours_there_Å": "O 2.26, O 2.28, O 2.31, O 2.40", "guest_moves_Å": 3.1, "film's_largest_move_Å": 0.2, "lesser_sites_passed": 3}, {"top_eV": 0.78, "neighbours_at_the_top_Å": "O 2.33, O 2.34, O 2.35, O 2.47", "next_site_eV": 0.69, "neighbours_there_Å": "O 2.33, O 2.35, O 2.40, O 2.55, O 2.55, O 2.60", "guest_moves_Å": 1.8, "film's_largest_move_Å": 0.3}, {"top_eV": 0.88, "neighbours_at_the_top_Å": "O 2.26, O 2.27, O 2.39, O 2.50, O 2.59", "next_site_eV": 0.37, "neighbours_there_Å": "O 2.16, O 2.29, O 2.40", "guest_moves_Å": 4.4, "film's_largest_move_Å": 0.3, "lesser_sites_passed": 2}, {"top_eV": 0.69, "neighbours_at_the_top_Å": "O 2.18, O 2.39, O 2.63", "next_site_eV": 0.17, "neighbours_there_Å": "O 2.26, O 2.31, O 2.33, O 2.48", "guest_moves_Å": 2.7, "film's_largest_move_Å": 0.3}, {"top_eV": 0.8, "neighbours_at_the_top_Å": "O 2.15, O 2.25, O 2.33", "next_site_eV": 0.65, "neighbours_there_Å": "O 2.14, O 2.29, O 2.36, O 2.44, O 2.49", "guest_moves_Å": 3.9, "film's_largest_move_Å": 0.8, "lesser_sites_passed": 2}], "film's_bonds_changed_at_the_end": "none", "lasting_change_in_the_film_eV": 0.0}}, "cell 3": {"search": "178 pulls and 6 bands met 54 sites and 12 converged saddles, in 4,416 force calls, of which the last 3,702 gained little or nothing.", "barrier_eV": {"r²SCAN": 1.32, "r²SCAN+rVV10": 1.29, "PBEsol": 0.87, "HSE06": 1.35, "DD-PBE0": 1.42}, "r²SCAN": {"lowest_site": {"film's_bonds_changed": "none", "neighbours_Å": "O 2.24, O 2.25, O 2.48, O 2.63", "guest's_Bader_charge_e": 0.74, "cell's_moment_μB": 2.0, "guest's_Hirshfeld_moment_μB": 1.78, "highest_filled_level": {"over_the_film's_valence_edge_eV": 1.89, "share_on_the_guest": 0.86}, "lowest_empty_level": {"over_the_film's_valence_edge_eV": 3.65, "share_on_the_guest": 0.86}, "film's_strain_energy_eV": 0.44, "atoms_within_3.6_Å_of_the_guest_xyz": "O -0.29 -0.77 2.08; O -0.27 0.81 -2.08; O 2.18 -1.17 -0.06; O 0.22 -2.07 -1.61; O -2.17 1.32 0.90; Hf -1.05 1.09 2.51; O 0.47 2.88 -0.74; O 0.45 2.17 2.08; Si 1.79 -2.23 -1.26; Hf -0.82 -1.02 -2.95; Si 0.13 2.36 -2.24"}, "highest_top": {"distance_from_the_lowest_site_Å": 5.7, "film's_bonds_changed_since_then": "none", "neighbours_Å": "O 1.99, O 2.01", "guest's_Bader_charge_e": 0.62, "cell's_moment_μB": 2.0, "guest's_Hirshfeld_moment_μB": 1.69, "highest_filled_level": {"over_the_film's_valence_edge_eV": 0.67, "share_on_the_guest": 0.79}, "lowest_empty_level": {"over_the_film's_valence_edge_eV": 2.11, "share_on_the_guest": 0.83}, "film's_strain_energy_eV": 1.17, "atoms_within_3.6_Å_of_the_guest_xyz": "O -1.03 0.88 -1.45; O 1.27 -0.45 1.49; Hf 0.02 0.63 2.69; O -1.54 -0.46 2.30; Hf 0.04 -0.40 -2.80; O 1.01 -1.94 -1.94; Si -2.45 1.52 -0.93; Si 2.69 -1.08 0.98; O 1.54 0.84 -2.66; O -3.17 0.37 -0.06; O 3.27 -0.06 -0.12; O 2.42 -2.49 0.26"}, "hops": [{"top_eV": 0.96, "neighbours_at_the_top_Å": "O 2.17, O 2.28, O 2.34, O 2.36, Hf 2.69", "next_site_eV": 0.47, "neighbours_there_Å": "O 2.18, O 2.26, O 2.28, O 2.41, O 2.51", "guest_moves_Å": 3.3, "film's_largest_move_Å": 0.4, "lesser_sites_passed": 2}, {"top_eV": 0.83, "neighbours_at_the_top_Å": "O 2.30, O 2.31, O 2.60", "next_site_eV": 0.47, "neighbours_there_Å": "O 2.28, O 2.37, O 2.38, O 2.40", "guest_moves_Å": 2.9, "film's_largest_move_Å": 0.4, "lesser_sites_passed": 1}, {"top_eV": 1.32, "neighbours_at_the_top_Å": "O 1.99, O 2.01", "next_site_eV": 0.04, "neighbours_there_Å": "O 2.22, O 2.23, O 2.37, O 2.43", "guest_moves_Å": 3.9, "film's_largest_move_Å": 0.3, "lesser_sites_passed": 1}, {"top_eV": 0.47, "neighbours_at_the_top_Å": "O 2.19, O 2.23, O 2.29", "next_site_eV": 0.19, "neighbours_there_Å": "O 2.12, O 2.19, O 2.51, O 2.56", "guest_moves_Å": 3.4, "film's_largest_move_Å": 0.4, "lesser_sites_passed": 3}, {"top_eV": 0.32, "neighbours_at_the_top_Å": "O 2.15, O 2.23, O 2.41, O 2.60", "next_site_eV": 0.0, "neighbours_there_Å": "O 2.24, O 2.25, O 2.48, O 2.63", "guest_moves_Å": 1.7, "film's_largest_move_Å": 0.4, "lesser_sites_passed": 1}], "film's_bonds_changed_at_the_end": "none", "lasting_change_in_the_film_eV": 0.0}}}, "run_times": ["further relaxations at one charge, in r²SCAN at the searches' cutoff, in our DFT code, 3 runs (109 atoms): 2,096 to 3,018 s each on 16 vCPUs (AMD EPYC, Intel Xeon, Intel Xeon 6975P-C).", "a stretch of the search for hops, in r²SCAN at the searches' cutoff, in our DFT code, 6 runs (109 atoms): 7,716 to 11,496 s each on 16 vCPUs (Intel Xeon).", "a stretch of the search for hops, in r²SCAN at the searches' cutoff, in our DFT code, 3 runs (109 atoms): 931 to 2,657 s each on one H100.", "bands that could complete a lower chain, in r²SCAN at the searches' cutoff, in our DFT code, 2 runs (109 atoms): 54 to 86 s each on one H100.", "single points in r²SCAN, with the search for lower states, in our DFT code, 9 runs (108 to 109 atoms): 185 to 4,617 s each on 8 vCPUs (AMD EPYC, Intel Xeon).", "single points in r²SCAN, then r²SCAN+rVV10, then PBEsol, with the search for lower states, in our DFT code, 8 runs (109 atoms): 187 to 626 s each on 8 vCPUs (AMD EPYC, Intel Xeon).", "single points in HSE06, then DD-PBE0, with the search for lower states, in our DFT code, 8 runs (109 atoms): 44 to 64 s each on one H100.", "relaxations of the film with the guest taken out, in r²SCAN at the searches' cutoff, in our DFT code, 3 runs (108 atoms): 185 to 346 s each on 4 vCPUs (AMD EPYC, Intel Xeon)."]}